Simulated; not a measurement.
{"series": "A molecule breaks one of a surface atom's bonds (the etchant: HF; the proton's relay: a group of the surface; the surface: amorphous Si₂N₂O with 1.7 NH₂, 3.4 OH and 3.4 NH per nm²; the site: 1; the atom's end groups: F₂; the atom's bonds to the solid: 2; the earlier steps: 1 × HF; the kind of bond: one to the solid)", "what_changes": "the bond", "about": "These values are gathered from the members' own records, and the series may have further members that aren't given here. A pair of members is compared in the methods that have both. The methods disagree on it if two put it in opposite orders, each by more than any stated margin, and it's otherwise too close to tell if one is within that margin. Signs are counted likewise. A percentage is null where the mean size is within the margin. Agreement between methods doesn't show that they're right.", "quantities": [{"quantity": "the barrier from the lowest earlier minimum on the surface to the saddle, in eV", "methods_and_checks": ["Plane-wave PAW DFT on slabs in VASP 6.6.1, with no zero-point terms. A learned potential proposed the structures, r²SCAN+rVV10 converged them, and any other method is a single point on those. Where 17 saddles from the same search were set against experiments, mostly for small molecules on silicon and metals, r²SCAN+rVV10's energy from the gas was off by 0.38 eV on average (70% of their mean size), and too low in 16. Against seven measured activation energies of eliminations from silanes, halodisilanes and germanes in the gas, r²SCAN+rVV10 with zero-point terms was off by 0.18 eV on average (8%), and missed our mark on the changes between like reactions (0.28 eV off, or about 100% of their mean size). On those molecules ωB97M-V (7%) and CCSD(T) (5%) met our marks. The highest step of one atom's removal didn't predict the measured activation energies of eight whole etches of Si and SiO₂, and missed our mark. Three of those, all by halogens or their atoms, had a stage for which no path to a stable product was found, and the other five were off by 0.8 eV on average (about 80%). These checks, and any counts of repeated searches, are from calculations in our DFT code, another code. The quickest 26 of 28 steps that were searched afresh in both codes had the same sort of outcome, though in one a search found only a part of the path. Their r²SCAN+rVV10 barriers and other energies differed by a mean 0.018 eV (under 2%), and by at most 0.05 eV but for two reaction energies (0.13 and 0.28 eV), whose searches probably found different products. The other 2 weren't compared. RPBE has no dispersion term, so can put a state that dispersion binds, as it does a large adsorbed molecule, far too high. The methods' agreement is therefore also counted without it."], "members": [{"member": "to *NH (a back bond)", "note": "Its own record lists a doubt. The bond may stay as a dative one, so this is an addition across it.", "r²SCAN+rVV10": 1.16, "HSE06-D3(BJ)": 1.28, "rev-vdW-DF2": 1.21, "RPBE": 1.46}, {"member": "to *O (a back bond)", "note": "Its own record lists a doubt.", "r²SCAN+rVV10": 1.07, "HSE06-D3(BJ)": 1.18, "rev-vdW-DF2": 1.1, "RPBE": 1.36}], "agreement": {"margin": 0.03, "all methods but RPBE": {"on_each_member's_sign": {"agree": 2, "disagree": 0}, "on_each_pair's_order": {"agree": 1, "disagree": 0}}, "all methods": {"on_each_member's_sign": {"agree": 2, "disagree": 0}, "on_each_pair's_order": {"agree": 1, "disagree": 0}}, "HSE06-D3(BJ) against r²SCAN+rVV10": {"on_each_member's_sign": {"agree": 2, "disagree": 0}, "on_each_pair's_order": {"agree": 1, "disagree": 0}, "mean_difference": 0.115, "mean_absolute_difference_as_percent_of_the_mean_size": 10.3, "mean_absolute_difference_in_changes_between_members_as_percent_of_their_mean_size": 11.1}, "rev-vdW-DF2 against r²SCAN+rVV10": {"on_each_member's_sign": {"agree": 2, "disagree": 0}, "on_each_pair's_order": {"agree": 1, "disagree": 0}, "mean_difference": 0.04, "mean_absolute_difference_as_percent_of_the_mean_size": 3.6, "mean_absolute_difference_in_changes_between_members_as_percent_of_their_mean_size": 22.2}, "RPBE against r²SCAN+rVV10": {"on_each_member's_sign": {"agree": 2, "disagree": 0}, "on_each_pair's_order": {"agree": 1, "disagree": 0}, "mean_difference": 0.295, "mean_absolute_difference_as_percent_of_the_mean_size": 26.5, "mean_absolute_difference_in_changes_between_members_as_percent_of_their_mean_size": 11.1}}}, {"quantity": "the largest rise on the whole way from the reactants to the products, any desorption included, in eV", "methods_and_checks": ["Plane-wave PAW DFT on slabs in VASP 6.6.1, with no zero-point terms. A learned potential proposed the structures, r²SCAN+rVV10 converged them, and any other method is a single point on those. Where 17 saddles from the same search were set against experiments, mostly for small molecules on silicon and metals, r²SCAN+rVV10's energy from the gas was off by 0.38 eV on average (70% of their mean size), and too low in 16. Against seven measured activation energies of eliminations from silanes, halodisilanes and germanes in the gas, r²SCAN+rVV10 with zero-point terms was off by 0.18 eV on average (8%), and missed our mark on the changes between like reactions (0.28 eV off, or about 100% of their mean size). On those molecules ωB97M-V (7%) and CCSD(T) (5%) met our marks. The highest step of one atom's removal didn't predict the measured activation energies of eight whole etches of Si and SiO₂, and missed our mark. Three of those, all by halogens or their atoms, had a stage for which no path to a stable product was found, and the other five were off by 0.8 eV on average (about 80%). These checks, and any counts of repeated searches, are from calculations in our DFT code, another code. The quickest 26 of 28 steps that were searched afresh in both codes had the same sort of outcome, though in one a search found only a part of the path. Their r²SCAN+rVV10 barriers and other energies differed by a mean 0.018 eV (under 2%), and by at most 0.05 eV but for two reaction energies (0.13 and 0.28 eV), whose searches probably found different products. The other 2 weren't compared. RPBE has no dispersion term, so can put a state that dispersion binds, as it does a large adsorbed molecule, far too high. The methods' agreement is therefore also counted without it."], "members": [{"member": "to *NH (a back bond)", "note": "Its own record lists a doubt. The bond may stay as a dative one, so this is an addition across it.", "r²SCAN+rVV10": 1.16, "HSE06-D3(BJ)": 1.28, "rev-vdW-DF2": 1.21, "RPBE": 1.46}, {"member": "to *O (a back bond)", "note": "Its own record lists a doubt.", "r²SCAN+rVV10": 1.07, "HSE06-D3(BJ)": 1.18, "rev-vdW-DF2": 1.1, "RPBE": 1.36}], "agreement": {"margin": 0.03, "all methods but RPBE": {"on_each_member's_sign": {"agree": 2, "disagree": 0}, "on_each_pair's_order": {"agree": 1, "disagree": 0}}, "all methods": {"on_each_member's_sign": {"agree": 2, "disagree": 0}, "on_each_pair's_order": {"agree": 1, "disagree": 0}}, "HSE06-D3(BJ) against r²SCAN+rVV10": {"on_each_member's_sign": {"agree": 2, "disagree": 0}, "on_each_pair's_order": {"agree": 1, "disagree": 0}, "mean_difference": 0.115, "mean_absolute_difference_as_percent_of_the_mean_size": 10.3, "mean_absolute_difference_in_changes_between_members_as_percent_of_their_mean_size": 11.1}, "rev-vdW-DF2 against r²SCAN+rVV10": {"on_each_member's_sign": {"agree": 2, "disagree": 0}, "on_each_pair's_order": {"agree": 1, "disagree": 0}, "mean_difference": 0.04, "mean_absolute_difference_as_percent_of_the_mean_size": 3.6, "mean_absolute_difference_in_changes_between_members_as_percent_of_their_mean_size": 22.2}, "RPBE against r²SCAN+rVV10": {"on_each_member's_sign": {"agree": 2, "disagree": 0}, "on_each_pair's_order": {"agree": 1, "disagree": 0}, "mean_difference": 0.295, "mean_absolute_difference_as_percent_of_the_mean_size": 26.5, "mean_absolute_difference_in_changes_between_members_as_percent_of_their_mean_size": 11.1}}}, {"quantity": "the saddle's energy from the gas, in eV", "methods_and_checks": ["Plane-wave PAW DFT on slabs in VASP 6.6.1, with no zero-point terms. A learned potential proposed the structures, r²SCAN+rVV10 converged them, and any other method is a single point on those. Where 17 saddles from the same search were set against experiments, mostly for small molecules on silicon and metals, r²SCAN+rVV10's energy from the gas was off by 0.38 eV on average (70% of their mean size), and too low in 16. Against seven measured activation energies of eliminations from silanes, halodisilanes and germanes in the gas, r²SCAN+rVV10 with zero-point terms was off by 0.18 eV on average (8%), and missed our mark on the changes between like reactions (0.28 eV off, or about 100% of their mean size). On those molecules ωB97M-V (7%) and CCSD(T) (5%) met our marks. The highest step of one atom's removal didn't predict the measured activation energies of eight whole etches of Si and SiO₂, and missed our mark. Three of those, all by halogens or their atoms, had a stage for which no path to a stable product was found, and the other five were off by 0.8 eV on average (about 80%). These checks, and any counts of repeated searches, are from calculations in our DFT code, another code. The quickest 26 of 28 steps that were searched afresh in both codes had the same sort of outcome, though in one a search found only a part of the path. Their r²SCAN+rVV10 barriers and other energies differed by a mean 0.018 eV (under 2%), and by at most 0.05 eV but for two reaction energies (0.13 and 0.28 eV), whose searches probably found different products. The other 2 weren't compared. RPBE has no dispersion term, so can put a state that dispersion binds, as it does a large adsorbed molecule, far too high. The methods' agreement is therefore also counted without it."], "members": [{"member": "to *NH (a back bond)", "note": "Its own record lists a doubt. The bond may stay as a dative one, so this is an addition across it.", "r²SCAN+rVV10": 0.13, "HSE06-D3(BJ)": 0.32, "rev-vdW-DF2": 0.22, "RPBE": 0.79}, {"member": "to *O (a back bond)", "note": "Its own record lists a doubt.", "r²SCAN+rVV10": 0.04, "HSE06-D3(BJ)": 0.22, "rev-vdW-DF2": 0.11, "RPBE": 0.69}], "agreement": {"margin": 0.03, "all methods but RPBE": {"on_each_member's_sign": {"agree": 2, "disagree": 0}, "on_each_pair's_order": {"agree": 1, "disagree": 0}}, "all methods": {"on_each_member's_sign": {"agree": 2, "disagree": 0}, "on_each_pair's_order": {"agree": 1, "disagree": 0}}, "HSE06-D3(BJ) against r²SCAN+rVV10": {"on_each_member's_sign": {"agree": 2, "disagree": 0}, "on_each_pair's_order": {"agree": 1, "disagree": 0}, "mean_difference": 0.185, "mean_absolute_difference_as_percent_of_the_mean_size": 217.6, "mean_absolute_difference_in_changes_between_members_as_percent_of_their_mean_size": 11.1}, "rev-vdW-DF2 against r²SCAN+rVV10": {"on_each_member's_sign": {"agree": 2, "disagree": 0}, "on_each_pair's_order": {"agree": 1, "disagree": 0}, "mean_difference": 0.08, "mean_absolute_difference_as_percent_of_the_mean_size": 94.1, "mean_absolute_difference_in_changes_between_members_as_percent_of_their_mean_size": 22.2}, "RPBE against r²SCAN+rVV10": {"on_each_member's_sign": {"agree": 2, "disagree": 0}, "on_each_pair's_order": {"agree": 1, "disagree": 0}, "mean_difference": 0.655, "mean_absolute_difference_as_percent_of_the_mean_size": 770.6, "mean_absolute_difference_in_changes_between_members_as_percent_of_their_mean_size": 11.1}}}, {"quantity": "the adsorption energy, in eV", "methods_and_checks": ["Plane-wave PAW DFT on slabs in VASP 6.6.1, with no zero-point terms. A learned potential proposed the structures, r²SCAN+rVV10 converged them, and any other method is a single point on those. Where 17 saddles from the same search were set against experiments, mostly for small molecules on silicon and metals, r²SCAN+rVV10's energy from the gas was off by 0.38 eV on average (70% of their mean size), and too low in 16. Against seven measured activation energies of eliminations from silanes, halodisilanes and germanes in the gas, r²SCAN+rVV10 with zero-point terms was off by 0.18 eV on average (8%), and missed our mark on the changes between like reactions (0.28 eV off, or about 100% of their mean size). On those molecules ωB97M-V (7%) and CCSD(T) (5%) met our marks. The highest step of one atom's removal didn't predict the measured activation energies of eight whole etches of Si and SiO₂, and missed our mark. Three of those, all by halogens or their atoms, had a stage for which no path to a stable product was found, and the other five were off by 0.8 eV on average (about 80%). These checks, and any counts of repeated searches, are from calculations in our DFT code, another code. The quickest 26 of 28 steps that were searched afresh in both codes had the same sort of outcome, though in one a search found only a part of the path. Their r²SCAN+rVV10 barriers and other energies differed by a mean 0.018 eV (under 2%), and by at most 0.05 eV but for two reaction energies (0.13 and 0.28 eV), whose searches probably found different products. The other 2 weren't compared. RPBE has no dispersion term, so can put a state that dispersion binds, as it does a large adsorbed molecule, far too high. The methods' agreement is therefore also counted without it."], "members": [{"member": "to *NH (a back bond)", "note": "Its own record lists a doubt. The bond may stay as a dative one, so this is an addition across it.", "r²SCAN+rVV10": -1.03, "HSE06-D3(BJ)": -0.96, "rev-vdW-DF2": -0.99, "RPBE": -0.67}, {"member": "to *O (a back bond)", "note": "Its own record lists a doubt.", "r²SCAN+rVV10": -1.03, "HSE06-D3(BJ)": -0.96, "rev-vdW-DF2": -0.99, "RPBE": -0.67}], "agreement": {"margin": 0.03, "all methods but RPBE": {"on_each_member's_sign": {"agree": 2, "disagree": 0}, "on_each_pair's_order": {"agree": 0, "disagree": 0, "too_close_to_tell": 1}}, "all methods": {"on_each_member's_sign": {"agree": 2, "disagree": 0}, "on_each_pair's_order": {"agree": 0, "disagree": 0, "too_close_to_tell": 1}}, "HSE06-D3(BJ) against r²SCAN+rVV10": {"on_each_member's_sign": {"agree": 2, "disagree": 0}, "on_each_pair's_order": {"agree": 0, "disagree": 0, "too_close_to_tell": 1}, "mean_difference": 0.07, "mean_absolute_difference_as_percent_of_the_mean_size": 6.8, "mean_absolute_difference_in_changes_between_members_as_percent_of_their_mean_size": null}, "rev-vdW-DF2 against r²SCAN+rVV10": {"on_each_member's_sign": {"agree": 2, "disagree": 0}, "on_each_pair's_order": {"agree": 0, "disagree": 0, "too_close_to_tell": 1}, "mean_difference": 0.04, "mean_absolute_difference_as_percent_of_the_mean_size": 3.9, "mean_absolute_difference_in_changes_between_members_as_percent_of_their_mean_size": null}, "RPBE against r²SCAN+rVV10": {"on_each_member's_sign": {"agree": 2, "disagree": 0}, "on_each_pair's_order": {"agree": 0, "disagree": 0, "too_close_to_tell": 1}, "mean_difference": 0.36, "mean_absolute_difference_as_percent_of_the_mean_size": 35.0, "mean_absolute_difference_in_changes_between_members_as_percent_of_their_mean_size": null}}}, {"quantity": "the reaction energy, in eV", "methods_and_checks": ["Plane-wave PAW DFT on slabs in VASP 6.6.1, with no zero-point terms. A learned potential proposed the structures, r²SCAN+rVV10 converged them, and any other method is a single point on those. Where 17 saddles from the same search were set against experiments, mostly for small molecules on silicon and metals, r²SCAN+rVV10's energy from the gas was off by 0.38 eV on average (70% of their mean size), and too low in 16. Against seven measured activation energies of eliminations from silanes, halodisilanes and germanes in the gas, r²SCAN+rVV10 with zero-point terms was off by 0.18 eV on average (8%), and missed our mark on the changes between like reactions (0.28 eV off, or about 100% of their mean size). On those molecules ωB97M-V (7%) and CCSD(T) (5%) met our marks. The highest step of one atom's removal didn't predict the measured activation energies of eight whole etches of Si and SiO₂, and missed our mark. Three of those, all by halogens or their atoms, had a stage for which no path to a stable product was found, and the other five were off by 0.8 eV on average (about 80%). These checks, and any counts of repeated searches, are from calculations in our DFT code, another code. The quickest 26 of 28 steps that were searched afresh in both codes had the same sort of outcome, though in one a search found only a part of the path. Their r²SCAN+rVV10 barriers and other energies differed by a mean 0.018 eV (under 2%), and by at most 0.05 eV but for two reaction energies (0.13 and 0.28 eV), whose searches probably found different products. The other 2 weren't compared. RPBE has no dispersion term, so can put a state that dispersion binds, as it does a large adsorbed molecule, far too high. The methods' agreement is therefore also counted without it."], "members": [{"member": "to *NH (a back bond)", "note": "Its own record lists a doubt. The bond may stay as a dative one, so this is an addition across it.", "r²SCAN+rVV10": -0.54, "HSE06-D3(BJ)": -0.41, "rev-vdW-DF2": -0.49, "RPBE": 0.03}, {"member": "to *O (a back bond)", "note": "Its own record lists a doubt. It's to the lowest product found. The path's own is -0.16 eV in r²SCAN+rVV10.", "r²SCAN+rVV10": -0.74, "HSE06-D3(BJ)": -0.67, "rev-vdW-DF2": -0.73, "RPBE": -0.83}], "agreement": {"margin": 0.03, "all methods but RPBE": {"on_each_member's_sign": {"agree": 2, "disagree": 0}, "on_each_pair's_order": {"agree": 1, "disagree": 0}}, "all methods": {"on_each_member's_sign": {"agree": 1, "disagree": 0, "too_close_to_tell": 1}, "on_each_pair's_order": {"agree": 1, "disagree": 0}}, "HSE06-D3(BJ) against r²SCAN+rVV10": {"on_each_member's_sign": {"agree": 2, "disagree": 0}, "on_each_pair's_order": {"agree": 1, "disagree": 0}, "mean_difference": 0.1, "mean_absolute_difference_as_percent_of_the_mean_size": 15.6, "mean_absolute_difference_in_changes_between_members_as_percent_of_their_mean_size": 30.0}, "rev-vdW-DF2 against r²SCAN+rVV10": {"on_each_member's_sign": {"agree": 2, "disagree": 0}, "on_each_pair's_order": {"agree": 1, "disagree": 0}, "mean_difference": 0.03, "mean_absolute_difference_as_percent_of_the_mean_size": 4.7, "mean_absolute_difference_in_changes_between_members_as_percent_of_their_mean_size": 20.0}, "RPBE against r²SCAN+rVV10": {"on_each_member's_sign": {"agree": 1, "disagree": 0, "too_close_to_tell": 1}, "on_each_pair's_order": {"agree": 1, "disagree": 0}, "mean_difference": 0.24, "mean_absolute_difference_as_percent_of_the_mean_size": 51.6, "mean_absolute_difference_in_changes_between_members_as_percent_of_their_mean_size": 330.0}}}]}